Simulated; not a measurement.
{"formula": "Er3CuSnS7", "space_group": "P6_3", "property": "surface energy and band edges", "of": {"face": "(1 0 -1 1)", "terminations": ["S, with S at 0.12 Å and Cu at 0.90 Å beneath it as cut", "S, with Er at 0.62 Å beneath it as cut"]}, "method": {"name": "r²SCAN on a slab", "program": "our DFT code"}, "notes": ["The cut isn't flat, but goes round some atoms.", "The cut breaks 10.0 Er–S (2.70 to 3.16 Å) and 1.0 Sn–S (2.38 Å) bonds per nm², besides 1.0 Er–Cu (3.11 Å) contacts, for the two new faces together.", "The slab's two sides differ, so its energy and stress are their means, and any pair of numbers is in the order of the terminations.", "The slab is bare and stoichiometric. A learned potential (PET-OMat) chose its cut.", "The values leave out spin–orbit coupling.", "The remaining notes are on the crystal's structure and ground state.", "Er is calculated as trivalent, with its 4f electrons held in the core, so their moment and levels are left out. Its PAW file is pslibrary's, regenerated with an added f projector that was set by agreement with VASP.", "r²SCAN puts Cu's and Ag's filled d levels too high, so such a compound's gap is typically 0.6 to 1.1 eV too narrow, and can close.", "The ground state's values with spin–orbit coupling are our DFT code's without it, plus the changes that VASP finds in r²SCAN, since our DFT code can't add it with our PAW files that hold 4f electrons in the core."], "caution": "Some of these results are doubtful; see the notes after them.", "structure": {"cell": {"a": 9.634, "c": 6.234}, "sites": [["Er", "6c", 0.1553, 0.3604, 0], ["Cu", "2a", 0, 0, 0.1217], ["Sn", "2b", "1/3", "2/3", 0.4358], ["S", "2b", "1/3", "2/3", 0.8182], ["S", "6c", 0.0817, 0.5592, 0.2521], ["S", "6c", 0.1191, 0.2628, 0.5859]], "relaxed_in": "r²SCAN", "starting_structure": "a calculated one from the Materials Project", "slab": {"atoms": 120, "thickness_A": 25.0, "surface_cell": {"a": 9.63, "b": 11.47, "gamma": 65.2}}}, "values": {"mean_surface_energy_J_per_m2": null, "ionisation_energy_eV": null, "electron_affinity_eV": null}, "ground_state": {"method": "r²SCAN", "program": "our DFT code", "energy_above_hull_meV_per_atom": 31, "magnetic_order_without_4f_moments": "none"}, "notes_on_the_results": {"notes": ["As cut, the slab has an electric field inside, from a polar cut or from charge that passes between its sides, and it wasn't relaxed. Another termination of this face needn't have one. Such a field tilts a slab's levels, and makes its energy depend on its thickness. So its figures are unreliable, and none is given as a value."], "on_the_method": {"known_error": "None applies, since it gives no value."}}, "run_times": {"this_property": ["The learned potential PET-OMat, first guess at the structure, which DFT may not use (24 atoms): 11 s on 4 vCPUs (AMD EPYC).", "The learned potential PET-OMat, screening and relaxations of candidate slabs, 5 runs (at most 128 atoms): from 76 s (1 face) to 7.6 min (13 faces) on 16 vCPUs (AMD EPYC), summing to 17 min.", "Our DFT code, r²SCAN relaxation in a fixed cell, 8 runs (cell with vacuum): from 34 s (48 atoms, 6 k-points, 5 steps) to 7.3 min (120 atoms, 3 k-points, 11 steps) on 16 vCPUs (Intel Xeon), summing to 17 min.", "Our DFT code, r²SCAN single point, 22 runs: from 23 s (72 atoms, 2 k-points, cell with vacuum) to 60 min (120 atoms, 25 k-points, cell with vacuum) on 16 vCPUs (Intel Xeon), summing to 2.6 h.", "Our DFT code, r²SCAN single point, 6 runs: from 47 s (24 atoms, 28 k-points) to 89 s (24 atoms, 30 k-points) on 4 vCPUs (Intel Xeon), summing to 6.2 min.", "Our DFT code, r²SCAN single point with band energies, 4 runs (bands at 14 k-points, cell with vacuum): from 2.2 min (72 atoms, 12 k-points) to 5.8 min (120 atoms, 8 k-points) on 16 vCPUs (Intel Xeon), summing to 16 min.", "Our DFT code, r²SCAN single point with band energies (24 atoms, 36 k-points, bands at 1 k-point): 51 s on 4 vCPUs (Intel Xeon).", "Our DFT code, HSE06 single point with band energies (24 atoms, 36 k-points, bands at 2 k-points): 4.9 min on 16 vCPUs (Intel Xeon).", "Our DFT code, HSE06 single point, 4 runs (cell with vacuum): from 35 min (48 atoms, 4 k-points) to 55 min (72 atoms, 2 k-points) on 16 vCPUs (Intel Xeon), summing to 2.8 h.", "Together these used 101 vCPU-hours.", "These runs were for 8 cuts of its faces together."]}}